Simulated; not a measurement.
{"material": "monolayer GaTe on Bi(01-12)", "family": "contacts to monolayer semiconductors", "design": {"channel": "GaTe", "contact": "Bi", "face": "(01-12)"}, "system": "monolayer GaTe on Bi(01-12)", "channel": "GaTe", "contact": "Bi", "contact_structure": "arsenic type", "contact_face": "(01-12)", "method": "One unstrained sheet on a slab of the contact, relaxed in r²SCAN+rVV10 by our DFT code, with 0.1 eV of Gaussian smearing, from a structure that the learned potential PET-MAD had chosen and relaxed. The Fermi level and the electrostatic potential are from r²SCAN+rVV10 single points in our DFT code. The work of separation is from r²SCAN+rVV10 single points on the whole and its two parts, in our DFT code. The free sheet's HSE06 band edges, from our DFT code, with corrections for spin–orbit coupling and the k-mesh from r²SCAN+rVV10 in VASP 6.6.1 (our patched build), are placed by the electrostatic potential at the sheet's innermost atoms. The values are the cells' weighted mean.", "check_against_measurements": {"summary": "Against published spectra of 18 monolayers on clean conductors (such as those of Bruix et al.), hole barriers were 0.20 eV off (root mean square, and 0.64 at worst), and the change from one channel to another 0.13 eV off, while three monolayer transistors' electron barriers (Xing et al. and Liu et al.) were 0.16 to 0.63 eV under the calculated ones. The change from one contact to another is much less sure: in those spectra it was 0.23 eV off, no better than predicting no change (0.20), and in devices, mostly of thicker flakes that were calculated as one sheet, it was 0.34 eV off against 0.42, a gain that rests on one laboratory's series, with only 5 of 14 large calculated changes measured at half their size or more. One more measured contact gave no result, as its relaxation didn't settle. A later comparison, with one spectrum each of MoSSe, WSSe, PtTe₂, phosphorene, arsenene and PbI₂ (such as that of Sakano et al.), was worse: their hole barriers were 0.38 eV off (0.73 for phosphorene), and a change of channel 0.41 eV, against 0.73 for predicting none. Beyond those, only the dichalcogenides of Mo and W, PtSe₂, InSe and GaSe were compared. The other properties, the metallic compounds and most of the other contacts weren't.", "properties": {"electron barrier": {"bar": "missed, with an error of 0.23 eV in a change of contact in spectra, against 0.20 for predicting no change, though it met the bar in devices and, over all the spectra, for a change of channel", "least_change_taken_as_resolved": "0.45 eV"}, "hole barrier": {"bar": "missed, with an error of 0.23 eV in a change of contact in spectra, against 0.20 for predicting no change, though it met the bar in devices and, over all the spectra, for a change of channel", "least_change_taken_as_resolved": "0.45 eV"}}, "failed": {"a barrier's change between two contacts, against spectra": "an error in a change of 0.23 eV, against a bar of 0.40 and 0.20 for predicting no change, though it beat that against devices"}}, "limits": "This is an ideal, clean and static contact to an undoped sheet, unlike a metal that is evaporated straight onto one. The free sheet's edges are moved rigidly, which leaves out the contact's screening of the gap and the mixing of their states. Barriers read from transistors can be far lower. Only pure Fe, Co and Ni have spin, and no charge density wave is looked for, though a contact's free top layer can relax into one. The sheet can shift one thin slab's work function by up to about 0.3 eV.", "definitions": "The electron barrier is the sheet's conduction edge less the Fermi level, and the hole barrier the Fermi level less its valence edge. The spacing is between the two facing planes of atoms. The work of separation parts the two without letting either relax.", "free_sheet": {"structure": "GaSe type", "lattice_A": [4.064, 4.064], "ionisation_energy_eV": 5.626, "electron_affinity_eV": 3.504}, "values": {"electron_barrier_eV": 0.515, "hole_barrier_eV": 1.608, "work_function_of_slab_underside_eV": 4.103, "vacuum_level_change_on_adding_sheet_eV": -0.076, "rigid_work_of_separation_J_per_m2": 0.282, "spacing_between_outer_planes_A": 3.569}, "cells": [{"contact_thickness": "6 planes", "contact_strains": [0.016, -0.0242], "area_A2": 171.63, "weight": 0.5, "values": {"electron_barrier_eV": 0.695, "hole_barrier_eV": 1.427, "work_function_of_slab_underside_eV": 4.282, "vacuum_level_change_on_adding_sheet_eV": -0.077, "rigid_work_of_separation_J_per_m2": 0.272, "spacing_between_outer_planes_A": 3.682}, "largest_force_eV_per_A": 0.031, "structure_from_learned_potential": {"cell_A": [[-2.032, 10.558, 0.0], [-16.255, 0.0, 0.0], [0.0, 0.0, 29.087]], "symbols": ["Ga", "Ga", "Te", "Te", "Ga", "Ga", "Te", "Te", "Ga", "Ga", "Te", "Te", "Ga", "Ga", "Te", "Te", "Ga", "Ga", "Te", "Te", "Ga", "Ga", "Te", "Te", "Ga", "Ga", "Te", "Te", "Ga", "Ga", "Te", "Te", "Ga", "Ga", "Te", "Te", "Ga", "Ga", "Te", "Te", "Ga", "Ga", "Te", "Te", "Ga", "Ga", "Te", "Te", "Bi", "Bi", "Bi", "Bi", "Bi", "Bi", "Bi", "Bi", "Bi", "Bi", "Bi", "Bi", "Bi", "Bi", "Bi", "Bi", "Bi", "Bi", "Bi", "Bi", "Bi", "Bi", "Bi", "Bi", "Bi", "Bi", "Bi", "Bi", "Bi", "Bi", "Bi", "Bi", "Bi", "Bi", "Bi", "Bi", "Bi", "Bi", "Bi", "Bi", "Bi", "Bi", "Bi", "Bi", "Bi", "Bi", "Bi", "Bi"], "positions_A": [[-30.355, 10.311, 20.804], [-30.364, 10.305, 18.381], [-30.353, 12.662, 22.069], [-30.336, 12.655, 17.12], [-32.385, 13.834, 20.793], [-32.387, 13.828, 18.366], [-32.39, 16.178, 22.069], [-32.363, 16.168, 17.083], [-34.41, 17.353, 20.776], [-34.408, 17.347, 18.346], [-34.421, 19.693, 22.061], [-34.402, 19.693, 17.062], [-26.28, 10.325, 20.804], [-26.274, 10.325, 18.376], [-26.277, 12.663, 22.087], [-26.294, 12.663, 17.077], [-28.31, 13.836, 20.818], [-28.307, 13.826, 18.394], [-28.309, 16.186, 22.08], [-28.325, 16.174, 17.114], [-30.35, 17.35, 20.816], [-30.358, 17.341, 18.393], [-30.346, 19.705, 22.071], [-30.346, 19.695, 17.13], [-22.218, 10.312, 20.787], [-22.215, 10.306, 18.363], [-22.207, 12.666, 22.039], [-22.218, 12.657, 17.102], [-24.257, 13.831, 20.793], [-24.265, 13.822, 18.368], [-24.242, 16.186, 22.043], [-24.254, 16.171, 17.103], [-26.286, 17.36, 20.794], [-26.291, 17.358, 18.366], [-26.278, 19.704, 22.068], [-26.286, 19.702, 17.082], [-18.151, 10.316, 20.77], [-18.148, 10.317, 18.34], [-18.162, 12.656, 22.053], [-18.139, 12.66, 17.047], [-20.176, 13.837, 20.76], [-20.164, 13.845, 18.332], [-20.188, 16.177, 22.041], [-20.179, 16.188, 17.048], [-22.212, 17.357, 20.764], [-22.201, 17.363, 18.338], [-22.212, 19.698, 22.044], [-22.218, 19.711, 17.067], [-5.789, 8.184, 13.446], [-3.004, 4.216, 13.447], [-0.208, 0.255, 13.443], [-12.15, 9.511, 13.414], [-9.35, 5.539, 13.427], [-6.551, 1.58, 13.446], [-15.711, 6.869, 13.437], [-12.92, 2.924, 13.432], [-9.925, 2.602, 13.47], [-9.158, 9.201, 13.467], [-6.359, 5.242, 13.45], [-16.266, 3.932, 13.47], [-15.506, 10.537, 13.471], [-12.715, 6.567, 13.464], [-3.563, 1.269, 13.457], [-2.794, 7.874, 13.466], [-2.565, 7.474, 10.307], [-16.026, 3.515, 10.307], [-15.264, 10.114, 10.307], [-8.915, 8.794, 10.307], [-6.121, 4.835, 10.307], [-3.327, 0.875, 10.307], [-12.471, 6.154, 10.307], [-9.677, 2.195, 10.307], [-6.694, 1.808, 10.251], [-5.932, 8.407, 10.251], [-3.139, 4.448, 10.251], [-13.044, 3.128, 10.251], [-12.282, 9.727, 10.251], [-9.488, 5.768, 10.251], [-0.345, 0.488, 10.251], [-15.838, 7.087, 10.251], [-15.798, 7.03, 7.0], [-13.004, 3.07, 7.0], [-12.242, 9.669, 7.0], [-5.892, 8.35, 7.0], [-3.098, 4.39, 7.0], [-0.304, 0.431, 7.0], [-9.448, 5.71, 7.0], [-6.654, 1.751, 7.0], [-3.672, 1.364, 7.131], [-2.91, 7.963, 7.131], [-16.371, 4.003, 7.131], [-10.021, 2.684, 7.131], [-9.259, 9.282, 7.131], [-6.466, 5.323, 7.131], [-13.577, 0.044, 7.131], [-12.815, 6.643, 7.131]]}, "structure_after_dft": {"cell_A": [[-2.032, 10.558, 0.0], [-16.255, 0.0, 0.0], [0.0, 0.0, 29.087]], "symbols": ["Ga", "Ga", "Te", "Te", "Ga", "Ga", "Te", "Te", "Ga", "Ga", "Te", "Te", "Ga", "Ga", "Te", "Te", "Ga", "Ga", "Te", "Te", "Ga", "Ga", "Te", "Te", "Ga", "Ga", "Te", "Te", "Ga", "Ga", "Te", "Te", "Ga", "Ga", "Te", "Te", "Ga", "Ga", "Te", "Te", "Ga", "Ga", "Te", "Te", "Ga", "Ga", "Te", "Te", "Bi", "Bi", "Bi", "Bi", "Bi", "Bi", "Bi", "Bi", "Bi", "Bi", "Bi", "Bi", "Bi", "Bi", "Bi", "Bi", "Bi", "Bi", "Bi", "Bi", "Bi", "Bi", "Bi", "Bi", "Bi", "Bi", "Bi", "Bi", "Bi", "Bi", "Bi", "Bi", "Bi", "Bi", "Bi", "Bi", "Bi", "Bi", "Bi", "Bi", "Bi", "Bi", "Bi", "Bi", "Bi", "Bi", "Bi", "Bi"], "positions_A": [[-30.358, 10.306, 20.829], [-30.366, 10.301, 18.406], [-30.353, 12.658, 22.08], [-30.341, 12.646, 17.15], [-32.385, 13.826, 20.812], [-32.387, 13.827, 18.385], [-32.393, 16.17, 22.081], [-32.369, 16.164, 17.112], [-34.41, 17.346, 20.794], [-34.411, 17.348, 18.362], [-34.426, 19.686, 22.07], [-34.401, 19.691, 17.09], [-26.277, 10.322, 20.816], [-26.269, 10.321, 18.386], [-26.28, 12.66, 22.091], [-26.292, 12.661, 17.102], [-28.313, 13.832, 20.831], [-28.308, 13.822, 18.404], [-28.31, 16.181, 22.086], [-28.326, 16.175, 17.146], [-30.355, 17.344, 20.838], [-30.362, 17.333, 18.416], [-30.343, 19.702, 22.076], [-30.35, 19.688, 17.17], [-22.222, 10.312, 20.803], [-22.216, 10.312, 18.378], [-22.21, 12.666, 22.046], [-22.225, 12.665, 17.123], [-24.261, 13.831, 20.809], [-24.262, 13.828, 18.384], [-24.244, 16.186, 22.052], [-24.252, 16.177, 17.127], [-26.287, 17.36, 20.811], [-26.284, 17.36, 18.383], [-26.28, 19.702, 22.077], [-26.281, 19.699, 17.103], [-18.15, 10.312, 20.782], [-18.15, 10.318, 18.35], [-18.165, 12.651, 22.058], [-18.144, 12.663, 17.073], [-20.178, 13.838, 20.777], [-20.172, 13.847, 18.346], [-20.189, 16.176, 22.051], [-20.183, 16.193, 17.068], [-22.212, 17.357, 20.785], [-22.202, 17.364, 18.356], [-22.214, 19.699, 22.05], [-22.224, 19.714, 17.091], [-5.78, 8.129, 13.443], [-2.992, 4.164, 13.442], [-0.206, 0.214, 13.443], [-12.143, 9.481, 13.407], [-9.338, 5.505, 13.417], [-6.539, 1.535, 13.437], [-15.706, 6.838, 13.437], [-12.911, 2.892, 13.42], [-9.925, 2.568, 13.362], [-9.16, 9.156, 13.36], [-6.358, 5.187, 13.347], [-16.266, 3.892, 13.373], [-15.513, 10.505, 13.367], [-12.722, 6.539, 13.359], [-3.559, 1.218, 13.348], [-2.797, 7.826, 13.362], [-2.565, 7.474, 10.234], [-16.026, 3.515, 10.234], [-15.264, 10.114, 10.234], [-8.915, 8.794, 10.234], [-6.121, 4.835, 10.234], [-3.327, 0.875, 10.234], [-12.471, 6.154, 10.234], [-9.677, 2.195, 10.234], [-6.694, 1.808, 10.269], [-5.932, 8.407, 10.269], [-3.139, 4.448, 10.269], [-13.044, 3.128, 10.269], [-12.282, 9.727, 10.269], [-9.488, 5.768, 10.269], [-0.345, 0.488, 10.269], [-15.838, 7.087, 10.269], [-15.798, 7.03, 7.102], [-13.004, 3.07, 7.102], [-12.242, 9.669, 7.102], [-5.892, 8.35, 7.102], [-3.098, 4.39, 7.102], [-0.304, 0.431, 7.102], [-9.448, 5.71, 7.102], [-6.654, 1.751, 7.102], [-3.672, 1.364, 7.077], [-2.91, 7.963, 7.077], [-16.371, 4.003, 7.077], [-10.021, 2.684, 7.077], [-9.259, 9.282, 7.077], [-6.466, 5.323, 7.077], [-13.577, 0.044, 7.077], [-12.815, 6.643, 7.077]]}}, {"contact_thickness": "8 planes", "contact_strains": [0.016, -0.0242], "area_A2": 171.63, "weight": 0.5, "values": {"electron_barrier_eV": 0.334, "hole_barrier_eV": 1.789, "work_function_of_slab_underside_eV": 3.923, "vacuum_level_change_on_adding_sheet_eV": -0.074, "rigid_work_of_separation_J_per_m2": 0.292, "spacing_between_outer_planes_A": 3.456}, "largest_force_eV_per_A": 0.017, "structure_from_learned_potential": {"cell_A": [[-2.032, 10.558, 0.0], [-16.255, 0.0, 0.0], [0.0, 0.0, 32.244]], "symbols": ["Ga", "Ga", "Te", "Te", "Ga", "Ga", "Te", "Te", "Ga", "Ga", "Te", "Te", "Ga", "Ga", "Te", "Te", "Ga", "Ga", "Te", "Te", "Ga", "Ga", "Te", "Te", "Ga", "Ga", "Te", "Te", "Ga", "Ga", "Te", "Te", "Ga", "Ga", "Te", "Te", "Ga", "Ga", "Te", "Te", "Ga", "Ga", "Te", "Te", "Ga", "Ga", "Te", "Te", "Bi", "Bi", "Bi", "Bi", "Bi", "Bi", "Bi", "Bi", "Bi", "Bi", "Bi", "Bi", "Bi", "Bi", "Bi", "Bi", "Bi", "Bi", "Bi", "Bi", "Bi", "Bi", "Bi", "Bi", "Bi", "Bi", "Bi", "Bi", "Bi", "Bi", "Bi", "Bi", "Bi", "Bi", "Bi", "Bi", "Bi", "Bi", "Bi", "Bi", "Bi", "Bi", "Bi", "Bi", "Bi", "Bi", "Bi", "Bi", "Bi", "Bi", "Bi", "Bi", "Bi", "Bi", "Bi", "Bi", "Bi", "Bi", "Bi", "Bi", "Bi", "Bi", "Bi", "Bi"], "positions_A": [[-19.68, 6.491, 23.95], [-19.674, 6.493, 21.527], [-19.68, 8.839, 25.212], [-19.688, 8.844, 20.259], [-21.724, 10.005, 23.957], [-21.73, 10.0, 21.534], [-21.71, 12.362, 25.204], [-21.726, 12.357, 20.284], [-23.758, 13.534, 23.961], [-23.765, 13.532, 21.541], [-23.748, 15.883, 25.22], [-23.748, 15.879, 20.272], [-15.624, 6.487, 23.946], [-15.621, 6.484, 21.521], [-15.628, 8.831, 25.22], [-15.616, 8.823, 20.234], [-17.648, 10.011, 23.939], [-17.64, 10.015, 21.514], [-17.656, 12.353, 25.214], [-17.642, 12.351, 20.22], [-19.676, 13.533, 23.931], [-19.666, 13.538, 21.505], [-19.684, 15.87, 25.218], [-19.684, 15.884, 20.229], [-11.57, 6.482, 23.963], [-11.576, 6.469, 21.541], [-11.566, 8.835, 25.22], [-11.553, 8.823, 20.285], [-13.601, 10.01, 23.953], [-13.604, 10.0, 21.529], [-13.604, 12.351, 25.233], [-13.585, 12.343, 20.25], [-15.626, 13.527, 23.947], [-15.625, 13.518, 21.52], [-15.632, 15.868, 25.227], [-15.624, 15.861, 20.241], [-7.496, 6.501, 23.958], [-7.496, 6.501, 21.533], [-7.492, 8.837, 25.244], [-7.499, 8.838, 20.24], [-9.522, 10.008, 23.971], [-9.516, 10.002, 21.548], [-9.526, 12.355, 25.239], [-9.536, 12.349, 20.272], [-11.566, 13.52, 23.976], [-11.569, 13.508, 21.554], [-11.559, 15.876, 25.224], [-11.561, 15.858, 20.29], [-5.748, 8.114, 16.622], [-2.959, 4.148, 16.621], [-0.167, 0.19, 16.621], [-12.111, 9.459, 16.613], [-9.319, 5.498, 16.602], [-6.51, 1.526, 16.618], [-15.657, 6.8, 16.62], [-12.867, 2.848, 16.618], [-9.852, 2.506, 16.643], [-9.097, 9.096, 16.646], [-6.302, 5.126, 16.638], [-16.197, 3.818, 16.645], [-15.439, 10.422, 16.644], [-12.642, 6.466, 16.644], [-3.495, 1.156, 16.632], [-2.735, 7.76, 16.64], [-2.565, 7.474, 13.607], [-16.026, 3.515, 13.607], [-15.264, 10.114, 13.607], [-8.915, 8.794, 13.607], [-6.121, 4.835, 13.607], [-3.327, 0.875, 13.607], [-12.471, 6.154, 13.607], [-9.677, 2.195, 13.607], [-6.694, 1.808, 13.582], [-5.932, 8.407, 13.582], [-3.139, 4.448, 13.582], [-13.044, 3.128, 13.582], [-12.282, 9.727, 13.582], [-9.488, 5.768, 13.582], [-0.345, 0.488, 13.582], [-15.838, 7.087, 13.582], [-15.798, 7.03, 10.044], [-13.004, 3.07, 10.044], [-12.242, 9.669, 10.044], [-5.892, 8.35, 10.044], [-3.098, 4.39, 10.044], [-0.304, 0.431, 10.044], [-9.448, 5.71, 10.044], [-6.654, 1.751, 10.044], [-3.672, 1.364, 10.067], [-2.91, 7.963, 10.067], [-16.371, 4.003, 10.067], [-10.021, 2.684, 10.067], [-9.259, 9.282, 10.067], [-6.466, 5.323, 10.067], [-13.577, 0.044, 10.067], [-12.815, 6.643, 10.067], [-12.775, 6.585, 7.044], [-9.981, 2.626, 7.044], [-9.219, 9.225, 7.044], [-2.869, 7.905, 7.044], [-16.33, 3.946, 7.044], [-15.568, 10.545, 7.044], [-6.425, 5.266, 7.044], [-3.631, 1.306, 7.044], [-0.649, 0.919, 7.0], [-16.142, 7.518, 7.0], [-13.348, 3.559, 7.0], [-6.998, 2.239, 7.0], [-6.236, 8.838, 7.0], [-3.443, 4.879, 7.0], [-12.586, 10.158, 7.0], [-9.792, 6.198, 7.0]]}, "structure_after_dft": {"cell_A": [[-2.032, 10.558, 0.0], [-16.255, 0.0, 0.0], [0.0, 0.0, 32.244]], "symbols": ["Ga", "Ga", "Te", "Te", "Ga", "Ga", "Te", "Te", "Ga", "Ga", "Te", "Te", "Ga", "Ga", "Te", "Te", "Ga", "Ga", "Te", "Te", "Ga", "Ga", "Te", "Te", "Ga", "Ga", "Te", "Te", "Ga", "Ga", "Te", "Te", "Ga", "Ga", "Te", "Te", "Ga", "Ga", "Te", "Te", "Ga", "Ga", "Te", "Te", "Ga", "Ga", "Te", "Te", "Bi", "Bi", "Bi", "Bi", "Bi", "Bi", "Bi", "Bi", "Bi", "Bi", "Bi", "Bi", "Bi", "Bi", "Bi", "Bi", "Bi", "Bi", "Bi", "Bi", "Bi", "Bi", "Bi", "Bi", "Bi", "Bi", "Bi", "Bi", "Bi", "Bi", "Bi", "Bi", "Bi", "Bi", "Bi", "Bi", "Bi", "Bi", "Bi", "Bi", "Bi", "Bi", "Bi", "Bi", "Bi", "Bi", "Bi", "Bi", "Bi", "Bi", "Bi", "Bi", "Bi", "Bi", "Bi", "Bi", "Bi", "Bi", "Bi", "Bi", "Bi", "Bi", "Bi", "Bi"], "positions_A": [[-19.668, 6.496, 24.005], [-19.654, 6.504, 21.581], [-19.677, 8.846, 25.256], [-19.707, 8.85, 20.308], [-21.727, 10.007, 24.013], [-21.725, 10.007, 21.593], [-21.718, 12.375, 25.229], [-21.718, 12.37, 20.361], [-23.774, 13.531, 23.99], [-23.778, 13.532, 21.569], [-23.765, 15.889, 25.225], [-23.716, 15.885, 20.326], [-15.63, 6.466, 23.959], [-15.639, 6.464, 21.528], [-15.613, 8.82, 25.208], [-15.643, 8.796, 20.245], [-17.65, 10.002, 23.964], [-17.649, 10.01, 21.532], [-17.645, 12.341, 25.237], [-17.67, 12.336, 20.23], [-19.665, 13.536, 23.979], [-19.654, 13.55, 21.548], [-19.675, 15.868, 25.264], [-19.706, 15.878, 20.244], [-11.564, 6.473, 23.91], [-11.574, 6.468, 21.479], [-11.558, 8.82, 25.166], [-11.56, 8.827, 20.227], [-13.598, 9.99, 23.921], [-13.605, 9.986, 21.492], [-13.584, 12.336, 25.18], [-13.609, 12.334, 20.229], [-15.631, 13.503, 23.944], [-15.64, 13.497, 21.515], [-15.612, 15.856, 25.193], [-15.651, 15.836, 20.243], [-7.505, 6.498, 23.949], [-7.5, 6.501, 21.519], [-7.524, 8.833, 25.231], [-7.458, 8.844, 20.248], [-9.525, 10.01, 23.922], [-9.517, 10.007, 21.486], [-9.555, 12.34, 25.216], [-9.51, 12.36, 20.218], [-11.56, 13.517, 23.914], [-11.563, 13.51, 21.48], [-11.571, 15.86, 25.18], [-11.55, 15.871, 20.227], [-5.742, 8.086, 16.426], [-2.948, 4.126, 16.426], [-0.155, 0.172, 16.422], [-12.103, 9.448, 16.4], [-9.311, 5.467, 16.397], [-6.508, 1.491, 16.412], [-15.648, 6.791, 16.422], [-12.856, 2.852, 16.415], [-9.846, 2.508, 16.809], [-9.104, 9.089, 16.807], [-6.31, 5.119, 16.789], [-16.191, 3.828, 16.818], [-15.432, 10.454, 16.813], [-12.634, 6.491, 16.804], [-3.494, 1.151, 16.783], [-2.723, 7.757, 16.801], [-2.565, 7.474, 13.766], [-16.026, 3.515, 13.766], [-15.264, 10.114, 13.766], [-8.915, 8.794, 13.766], [-6.121, 4.835, 13.766], [-3.327, 0.875, 13.766], [-12.471, 6.154, 13.766], [-9.677, 2.195, 13.766], [-6.694, 1.808, 13.376], [-5.932, 8.407, 13.376], [-3.139, 4.448, 13.376], [-13.044, 3.128, 13.376], [-12.282, 9.727, 13.376], [-9.488, 5.768, 13.376], [-0.345, 0.488, 13.376], [-15.838, 7.087, 13.376], [-15.798, 7.03, 9.875], [-13.004, 3.07, 9.875], [-12.242, 9.669, 9.875], [-5.892, 8.35, 9.875], [-3.098, 4.39, 9.875], [-0.304, 0.431, 9.875], [-9.448, 5.71, 9.875], [-6.654, 1.751, 9.875], [-3.672, 1.364, 10.28], [-2.91, 7.963, 10.28], [-16.371, 4.003, 10.28], [-10.021, 2.684, 10.28], [-9.259, 9.282, 10.28], [-6.466, 5.323, 10.28], [-13.577, 0.044, 10.28], [-12.815, 6.643, 10.28], [-12.775, 6.585, 7.26], [-9.981, 2.626, 7.26], [-9.219, 9.225, 7.26], [-2.869, 7.905, 7.26], [-16.33, 3.946, 7.26], [-15.568, 10.545, 7.26], [-6.425, 5.266, 7.26], [-3.631, 1.306, 7.26], [-0.649, 0.919, 6.831], [-16.142, 7.518, 6.831], [-13.348, 3.559, 6.831], [-6.998, 2.239, 6.831], [-6.236, 8.838, 6.831], [-3.443, 4.879, 6.831], [-12.586, 10.158, 6.831], [-9.792, 6.198, 6.831]]}}], "notes_on_the_results": {"notes": ["in the first cell, the slab no longer has its crystal's structure, since two of its planes that were built 0.21 Å apart are now nearly level (0.04 Å apart)", "in the second cell, the slab no longer has its crystal's structure, since two of its planes that were built 0.21 Å apart have changed places, and lie 0.40 Å apart"]}, "run_times": ["starting structure from the learned potential PET-MAD, 2 runs (96 to 112 atoms): 24 to 38 s each on 16 vCPUs (AMD EPYC).", "r²SCAN+rVV10 relaxation in our DFT code, 2 runs (96 to 112 atoms): 519 to 1,792 s each on 60 vCPUs (AMD EPYC, Intel Xeon).", "r²SCAN+rVV10 single point in our DFT code, 2 runs (96 to 112 atoms): 133 to 201 s each on 60 vCPUs (AMD EPYC).", "r²SCAN+rVV10 single points on the whole and its two parts in our DFT code (96 atoms): 241 s on 60 vCPUs (Intel Xeon).", "r²SCAN+rVV10 single points on the whole and its two parts in our DFT code (112 atoms): 482 s on 60 vCPUs (Intel Xeon)."]}